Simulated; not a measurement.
{"material": "amorphous TiO₂", "defect": "Eu in place of Ti", "method": "These results are calculated by density functional theory, in the hybrid HSE06 unless a key names another functional. The film is modelled by 6 periodic cells, with no surface, which were chosen from 8 for a low energy and a wide gap. First the learned potential PET-MAD-S 1.6 quenched them from the melt at about 50 K/ps, with springs to keep hot anions from pairing. r²SCAN then aged each by keeping whichever of over 100 local disturbances lowered it, and r²SCAN+rVV10 relaxed it to zero stress. Plain r²SCAN then relaxed its atoms once more. Each site is a random Ti atom of a cell. The film only relaxes about the defect, and isn't melted or annealed with it, so an impurity that was there during growth may be bonded otherwise. Our plane-wave PAW DFT code relaxed each charge at fixed volume and spin, first in r²SCAN (500 eV) from distorted starts and from the neighbouring charges' structures, and then in HSE06 (450 eV) from the best of those, at Γ. Spin–orbit coupling and zero-point motion are left out. Charged cells have Kumagai and Oba's correction, and vertical levels that of Gake et al., both in our own code, with the film's dielectric constants from perturbation theory in r²SCAN, at Γ in one to three of its cells.", "known_error": "In our tests, mostly on vacancies, H and main-group guests in oxides and nitrides, a site's thermodynamic level in HSE06 moved by 0.05 eV in VASP at the same structures (root mean square), by 0.2 in a cell four times as large, and by 0.2 with 60% more starts, which moved a mean of six sites by 0.1. Most hardly moved, and a few by 1 eV or more. Those starts moved HSE06's vertical levels by 0.4 eV, and formation energies in both HSE06 and r²SCAN by 0.2, apart from two sites in Si₃N₄. Where we compared them, HSE06's gaps of such cells lay from about 1.5 eV under measured ones (SiO₂ and AlN) to about 1 over (Nb₂O₅), so whether a level near an edge is in a real film's gap isn't settled.", "check_against_measurements": "In HSE06, eleven vertical levels in amorphous oxides were 0.9 eV from measured absorption, photoemission and detrapping energies (root mean square), which misses our bar of 0.6, though an absorption also has the attraction that these leave out. The error in a change was 1.2 eV, against 2.1 for predicting none. HSE06's thermodynamic levels in two silicate glasses failed against redox potentials in melts: under 80% of pairs were in order, and changes were worse than predicting none. A melt compensates each charge and these cells don't, and the errors follow the defect's charge, by about 1 eV for each unit.", "warnings": ["Where a relaxed state has an unpaired hole on the film's anions, its spin was only tried parallel to the 4f shell's."], "definitions": "A level is the Fermi level at which two relaxed charges are equal in energy, whatever barrier lies between them. A vertical level keeps the atoms of its first charge, and has no attraction between electron and hole. Each method's edges are its own highest filled and lowest empty levels of the same cell with nothing added. They can be tail states, and they and the film's own traps can lie on the miscoordinated atoms that a fast quench leaves. U is the level at which a charge gains an electron less that at which it loses one. It is given only at sites where every carrier is on or beside the defect, and the spin on the Eu changes in both steps with no bond between anions made or broken, so its mean needn't be the difference of the mean levels. A carrier counts as spread if under about half of it lies in a sphere of 15 atoms' volume. So small a cell can't hold a shallow, hydrogen-like state. A state with no unpaired electron is spin-restricted. Each method has its own state of each charge, which is the lowest that it found, except that one with a spread carrier has to be 0.7 eV lower to count, and one with a carrier trapped elsewhere 0.5 eV. Charges that weren't tried can be lower, as the film itself can trap further carriers. A bond is any contact within 0.45 Å of the covalent radii's sum that no third atom bridges at over 80°. Formation energies have the Fermi level at the method's own valence edge, and exchange atoms with distorted bcc Eu and ω-Ti. They leave out what the glass itself gained, where undoing the defect shows a gain. If the Eu held all the change, its formal valence would be the charge plus 4. An atom's spin or share is that in its Voronoi cell.", "charges_tried": ["0", "−1", "−2"], "site": "5 of 6", "place_angstrom": [2.67, 6.98, 1.54], "bonds_of_the_Ti_that_was_there_in_r2scan": "O at 1.85, O at 1.86, O at 1.89, O at 1.98, O at 2.04, O at 2.14 Å", "the_host_cells_atoms_by_number_of_bonds_in_r2scan": {"O": {"2": 16, "3": 49, "4": 7}, "Ti": {"5": 12, "6": 21, "7": 3}}, "structure_before_relaxing_made_from_the_r2scan_host": {"lattice_angstrom": [[10.598, 0.088, -0.123], [0.089, 10.547, -0.091], [-0.128, -0.089, 11.126]], "positions_angstrom": {"O1": [3.13, 9.48, 5.54], "O2": [3.75, 8.34, 9.42], "O3": [0.63, 1.91, 8.08], "O4": [7.34, 2.26, 3.4], "O5": [7.53, 2.37, 9.15], "O6": [6.27, 10.16, 5.37], "O7": [8.81, 9.53, 0.02], "O8": [8.12, 7.13, 4.63], "O9": [8.92, 0.26, 5.01], "O10": [9.63, 1.46, 10.42], "O11": [5.44, 4.07, 9.72], "O12": [1.95, 5.38, 2.14], "O13": [6.67, 7.08, 6.96], "O14": [5.39, 8.2, 3.67], "O15": [3.64, 4.04, 0.66], "O16": [0.79, 0.66, 3.8], "O17": [9.02, 5.43, 6.49], "O18": [6.1, 1.52, 6.97], "O19": [10.34, 7.64, 5.94], "O20": [7.91, 5.31, 10.35], "O21": [2.17, 3.1, 3.22], "O22": [5.11, 6.12, 11.08], "O23": [2.23, 6.89, 5.01], "O24": [5.13, 3.42, 3.04], "O25": [3.52, 4.98, 4.67], "O26": [7.21, 5.79, 2.03], "O27": [8.35, 9.03, 6.47], "O28": [0.64, 10.0, 6.58], "O29": [6.01, 10.56, 2.42], "O30": [3.5, 0.93, 7.66], "O31": [9.66, 4.08, 8.82], "O32": [0.9, 4.98, 6.38], "O33": [2.56, 6.31, 10.87], "O34": [4.18, 6.16, 2.51], "O35": [1.37, 2.35, 0.89], "O36": [4.38, 1.67, 1.07], "O37": [5.25, 1.43, 9.38], "O38": [9.12, 7.21, 8.45], "O39": [0.69, 5.95, 9.11], "O40": [3.6, 5.98, 8.48], "O41": [7.16, 1.04, 0.64], "O42": [3.0, 0.09, 2.86], "O43": [9.89, 7.13, 0.0], "O44": [0.43, 8.78, 4.14], "O45": [6.05, 5.76, 4.3], "O46": [0.76, 10.27, 1.14], "O47": [2.78, 3.23, 9.5], "O48": [1.81, 7.35, 7.38], "O49": [5.58, 9.85, 10.35], "O50": [8.08, 4.43, 4.51], "O51": [7.53, 10.13, 8.44], "O52": [6.28, 7.63, 9.26], "O53": [3.29, 3.84, 7.0], "O54": [4.33, 6.8, 6.23], "O55": [10.52, 4.6, 0.42], "O56": [8.95, 1.49, 7.19], "O57": [2.75, 0.55, 10.2], "O58": [6.61, 8.27, 1.22], "O59": [4.0, 8.55, 0.94], "O60": [9.91, 2.73, 2.27], "O61": [2.97, 8.24, 3.13], "O62": [1.12, 8.0, 1.58], "O63": [0.93, 8.61, 9.83], "O64": [8.27, 8.79, 3.0], "O65": [1.73, 1.91, 5.9], "O66": [6.5, 4.29, 7.0], "O67": [9.08, 0.44, 2.24], "O68": [4.9, 9.3, 7.54], "O69": [9.97, 2.68, 5.0], "O70": [6.81, 3.5, 1.24], "O71": [4.1, 1.34, 4.84], "O72": [-0.13, 4.94, 3.57], "Ti73": [7.53, 0.26, 6.55], "Ti74": [-0.62, 4.42, 5.19], "Ti75": [2.81, 5.58, 6.51], "Ti76": [0.62, 4.04, 2.14], "Ti77": [2.39, 1.54, 4.17], "Ti78": [2.83, 2.16, 11.14], "Ti79": [10.36, 1.41, 0.96], "Ti80": [6.63, 4.93, 0.08], "Ti81": [4.56, 0.14, 6.1], "Ti82": [7.0, 7.32, 3.13], "Ti83": [5.91, 1.85, 1.92], "Ti84": [4.88, 7.5, 7.9], "Ti85": [9.0, 1.65, 3.63], "Ti86": [9.2, 8.66, 4.8], "Ti87": [9.77, 5.48, 10.18], "Ti88": [9.52, 2.36, 8.8], "Ti89": [4.16, 10.36, 9.14], "Ti90": [2.43, 2.4, 7.66], "Ti91": [1.58, 8.54, 5.8], "Ti92": [3.72, 4.79, 10.17], "Ti93": [6.8, 0.66, 9.95], "Ti94": [6.84, 4.29, 3.14], "Ti95": [7.78, 9.87, 1.47], "Ti96": [1.46, 9.57, 2.8], "Ti97": [10.57, 8.75, 0.02], "Ti98": [10.46, 6.39, 7.28], "Ti99": [7.19, 5.58, 5.88], "Ti100": [4.5, 9.42, 2.48], "Ti101": [0.01, 1.09, 6.36], "Ti102": [2.07, 7.3, 9.3], "Ti103": [7.72, 8.19, 8.07], "Ti104": [3.97, 6.92, 4.31], "Ti105": [6.11, 2.94, 8.19], "Ti106": [3.55, 4.41, 2.94], "Ti107": [5.35, 7.99, 10.91], "Eu108": [2.67, 6.98, 1.54]}}, "gap_in_hse06_ev": 4.22, "gap_in_r2scan_ev": 2.98, "levels": [{"charges": "0/−1", "above_valence_edge_in_hse06_ev": 0.85, "below_conduction_edge_in_hse06_ev": 3.37, "above_valence_edge_in_r2scan_ev": 0.16, "notes_on_hse06": ["Here the spin changes on the atoms beside the Eu, and hardly on the Eu itself."]}, {"charges": "−1/−2", "above_valence_edge_in_hse06_ev": 3.79, "below_conduction_edge_in_hse06_ev": 0.43, "above_valence_edge_in_r2scan_ev": 2.48}], "vertical_levels": [{"from_charge": "0", "to_charge": "−1", "above_valence_edge_in_hse06_ev": 2.4, "below_conduction_edge_in_hse06_ev": 1.82}, {"from_charge": "−2", "to_charge": "−1", "above_valence_edge_in_hse06_ev": 2.92, "below_conduction_edge_in_hse06_ev": 1.3}], "states_in_hse06": [{"charge": "0", "unpaired_electrons": 7, "carriers": "on or beside the defect", "lowest_of_the_charges_tried_at_fermi_levels": "below 0.85 eV", "formation_energy_in_r2scan_ev": 2.74, "bonds_of_the_added_Eu": "O at 2.26, O at 2.29, O at 2.31, O at 2.34, O at 2.38, O at 2.44, O at 2.54, O at 2.63 Å", "atoms_with_most_spin": [{"atom": "Eu108", "spin": 6.01}, {"atom": "O34", "spin": 0.72, "from_the_added_atom_angstrom": 2.4, "bonds": "Ti at 1.92, Ti at 2.12, Eu at 2.44 Å"}, {"atom": "O12", "spin": 0.2, "from_the_added_atom_angstrom": 2.3, "bonds": "Ti at 1.90, Ti at 1.95, Eu at 2.26 Å"}], "other_minima": [{"uncorrected_energy_over_this_in_hse06_ev": -0.33, "unpaired_electrons": 7, "carriers": "some trapped elsewhere in the film"}, {"uncorrected_energy_over_this_in_hse06_ev": 0.28, "unpaired_electrons": 7}], "unpaired_electrons_tried_in_either_method": [7], "starts": {"HSE06": 4, "r²SCAN": 11}, "largest_force_ev_per_angstrom": 0.029, "relaxed_positions_of_atoms_that_moved_over_0.15_angstrom": {"O1": [3.09, 9.27, 5.4], "O2": [3.83, 8.11, 9.31], "O3": [0.52, 1.75, 8.13], "O7": [9.04, 9.64, 0.03], "O8": [7.88, 7.18, 4.52], "O10": [9.7, 1.64, 10.5], "O11": [5.57, 4.26, 9.54], "O12": [2.55, 5.0, 2.21], "O14": [5.37, 8.29, 3.43], "O15": [4.09, 3.51, 0.14], "O16": [0.72, 0.68, 4.11], "O19": [10.24, 7.58, 5.82], "O20": [7.94, 5.19, 10.65], "O21": [2.28, 3.06, 3.5], "O22": [5.1, 6.25, 11.38], "O24": [5.09, 3.23, 3.01], "O25": [3.42, 4.47, 5.36], "O26": [7.05, 5.83, 2.15], "O29": [6.16, 10.63, 2.51], "O30": [3.35, 0.51, 7.7], "O33": [2.7, 5.65, 10.42], "O34": [4.06, 6.17, 3.17], "O35": [1.53, 2.35, 1.05], "O36": [4.38, 1.14, 1.24], "O38": [9.13, 7.41, 8.33], "O39": [0.53, 5.94, 9.1], "O40": [3.52, 5.85, 8.1], "O42": [2.81, 0.3, 2.91], "O43": [9.8, 7.16, -0.19], "O45": [5.9, 5.16, 4.46], "O47": [2.29, 2.89, 9.6], "O48": [1.63, 7.41, 7.39], "O49": [5.68, 9.74, 10.16], "O50": [8.25, 4.56, 4.36], "O52": [6.33, 7.46, 9.21], "O53": [3.95, 3.21, 7.86], "O54": [4.33, 6.96, 6.06], "O55": [10.82, 4.81, 0.6], "O57": [2.78, 0.32, 10.25], "O58": [6.9, 8.33, 1.06], "O59": [4.26, 8.84, 0.81], "O60": [10.1, 2.77, 2.34], "O61": [2.95, 8.56, 2.9], "O62": [0.8, 7.98, 1.85], "O63": [1.49, 8.08, 10.46], "O65": [1.77, 2.0, 6.12], "O66": [6.6, 4.14, 6.91], "O68": [5.04, 9.17, 7.47], "O71": [4.07, 1.24, 4.98], "O72": [0.19, 4.97, 3.64], "Ti75": [2.7, 5.76, 6.3], "Ti76": [0.92, 4.03, 2.25], "Ti77": [2.37, 1.5, 4.34], "Ti78": [2.9, 1.93, 11.21], "Ti81": [4.77, 0.17, 6.19], "Ti82": [6.99, 7.52, 2.93], "Ti86": [9.08, 8.66, 4.7], "Ti87": [9.78, 5.39, 10.35], "Ti89": [4.14, 10.12, 9.17], "Ti90": [2.45, 2.05, 7.86], "Ti91": [1.31, 8.52, 5.85], "Ti92": [3.64, 4.23, 9.64], "Ti93": [6.72, 0.71, 9.82], "Ti95": [7.94, 9.97, 1.34], "Ti97": [10.7, 8.63, 0.19], "Ti100": [4.43, 9.9, 2.23], "Ti102": [2.14, 6.93, 9.21], "Ti104": [3.79, 7.81, 4.49], "Ti105": [5.91, 3.0, 8.08], "Ti106": [3.76, 4.32, 3.58], "Ti107": [5.55, 7.94, 10.85], "Eu108": [2.87, 7.0, 1.21]}}, {"charge": "−1", "unpaired_electrons": 6, "carriers": "on or beside the defect", "lowest_of_the_charges_tried_at_fermi_levels": "above 0.85 eV and below 3.79 eV", "formation_energy_in_r2scan_ev": 2.9, "correction_included_in_hse06_ev": -0.1, "bonds_of_the_added_Eu": "O at 2.24, O at 2.32, O at 2.33, O at 2.34, O at 2.38, O at 2.38, O at 2.62, O at 2.66 Å", "atoms_with_most_spin": [{"atom": "Eu108", "spin": 6.02}], "unpaired_electrons_tried_in_either_method": [6], "starts": {"HSE06": 1, "r²SCAN": 13}, "largest_force_ev_per_angstrom": 0.034, "relaxed_positions_of_atoms_that_moved_over_0.15_angstrom": {"O1": [3.13, 9.26, 5.44], "O2": [3.82, 8.11, 9.35], "O3": [0.49, 1.76, 8.12], "O5": [7.41, 2.3, 9.08], "O7": [9.03, 9.65, 0.06], "O8": [7.89, 7.21, 4.57], "O10": [9.66, 1.62, 10.49], "O11": [5.54, 4.26, 9.5], "O12": [2.45, 4.85, 1.97], "O13": [6.67, 6.93, 6.96], "O14": [5.4, 8.38, 3.43], "O15": [4.09, 3.5, 0.1], "O16": [0.71, 0.69, 4.12], "O18": [6.0, 1.36, 6.96], "O20": [7.86, 5.23, 10.6], "O21": [2.18, 3.08, 3.5], "O22": [5.09, 6.24, 11.41], "O25": [3.39, 4.51, 5.28], "O26": [7.07, 5.87, 2.2], "O29": [6.15, 10.68, 2.51], "O30": [3.33, 0.5, 7.71], "O33": [2.7, 5.66, 10.43], "O34": [4.02, 6.21, 3.21], "O35": [1.48, 2.32, 1.03], "O36": [4.35, 1.18, 1.26], "O37": [5.1, 1.36, 9.39], "O38": [9.11, 7.37, 8.36], "O39": [0.53, 5.94, 9.11], "O40": [3.53, 5.85, 8.11], "O42": [2.78, 0.31, 2.91], "O43": [9.77, 7.17, -0.15], "O45": [5.97, 5.19, 4.53], "O47": [2.26, 2.89, 9.59], "O48": [1.64, 7.44, 7.42], "O49": [5.66, 9.75, 10.2], "O50": [8.29, 4.57, 4.36], "O52": [6.32, 7.47, 9.24], "O53": [3.92, 3.21, 7.84], "O54": [4.33, 6.97, 6.06], "O55": [10.66, 4.74, 0.54], "O57": [2.76, 0.32, 10.26], "O58": [6.88, 8.34, 1.08], "O59": [4.24, 8.84, 0.85], "O61": [2.95, 8.58, 2.95], "O62": [0.82, 7.97, 1.88], "O63": [1.46, 8.1, 10.47], "O65": [1.75, 2.0, 6.12], "O66": [6.63, 4.12, 6.92], "O68": [5.02, 9.16, 7.52], "O71": [4.05, 1.23, 4.96], "O72": [0.19, 4.98, 3.62], "Ti75": [2.71, 5.76, 6.29], "Ti76": [0.84, 4.02, 2.19], "Ti77": [2.34, 1.53, 4.33], "Ti78": [2.87, 1.93, 11.21], "Ti80": [6.43, 4.89, 0.05], "Ti82": [7.01, 7.55, 2.96], "Ti87": [9.7, 5.41, 10.31], "Ti89": [4.13, 10.12, 9.18], "Ti90": [2.42, 2.04, 7.85], "Ti91": [1.4, 8.55, 5.86], "Ti92": [3.61, 4.23, 9.62], "Ti93": [6.7, 0.72, 9.84], "Ti95": [7.91, 9.98, 1.36], "Ti97": [10.69, 8.63, 0.23], "Ti100": [4.42, 9.91, 2.26], "Ti102": [2.13, 6.94, 9.24], "Ti104": [3.86, 7.67, 4.39], "Ti105": [5.88, 2.96, 8.03], "Ti106": [3.63, 4.41, 3.45], "Ti107": [5.52, 7.95, 10.88], "Eu108": [2.88, 6.94, 1.3]}}, {"charge": "−2", "unpaired_electrons": 7, "carriers": "on or beside the defect", "lowest_of_the_charges_tried_at_fermi_levels": "above 3.79 eV", "formation_energy_in_r2scan_ev": 5.38, "correction_included_in_hse06_ev": -0.08, "bonds_of_the_added_Eu": "O at 2.31, O at 2.39, O at 2.42, O at 2.46, O at 2.47, O at 2.50, O at 2.76, O at 2.78 Å", "atoms_with_most_spin": [{"atom": "Eu108", "spin": 6.82}], "unpaired_electrons_tried_in_either_method": [7], "starts": {"HSE06": 1, "r²SCAN": 13}, "largest_force_ev_per_angstrom": 0.01, "relaxed_positions_of_atoms_that_moved_over_0.15_angstrom": {"O1": [3.12, 9.28, 5.5], "O2": [3.83, 8.1, 9.38], "O3": [0.49, 1.75, 8.12], "O5": [7.42, 2.29, 9.08], "O7": [8.97, 9.66, 0.03], "O8": [7.88, 7.21, 4.58], "O10": [9.65, 1.62, 10.48], "O11": [5.56, 4.25, 9.46], "O12": [2.54, 4.72, 1.99], "O13": [6.67, 6.91, 6.97], "O14": [5.38, 8.38, 3.42], "O15": [4.14, 3.48, 0.07], "O16": [0.67, 0.68, 4.13], "O18": [6.0, 1.34, 6.94], "O20": [7.89, 5.18, 10.62], "O21": [2.18, 3.05, 3.58], "O22": [5.15, 6.21, 11.38], "O25": [3.4, 4.48, 5.32], "O26": [7.09, 5.88, 2.24], "O29": [6.17, 10.67, 2.52], "O30": [3.34, 0.48, 7.72], "O33": [2.7, 5.62, 10.36], "O34": [4.03, 6.17, 3.29], "O35": [1.49, 2.33, 1.02], "O36": [4.36, 1.2, 1.28], "O38": [9.1, 7.37, 8.35], "O39": [0.52, 5.94, 9.11], "O40": [3.56, 5.85, 8.09], "O42": [2.73, 0.34, 2.85], "O43": [9.75, 7.17, -0.17], "O44": [0.33, 8.84, 4.24], "O45": [5.99, 5.14, 4.56], "O47": [2.27, 2.88, 9.59], "O48": [1.65, 7.42, 7.43], "O49": [5.69, 9.74, 10.2], "O50": [8.32, 4.58, 4.35], "O52": [6.32, 7.47, 9.25], "O53": [3.92, 3.19, 7.82], "O54": [4.33, 6.99, 6.06], "O55": [10.71, 4.77, 0.57], "O57": [2.8, 0.33, 10.27], "O58": [6.87, 8.33, 1.1], "O59": [4.27, 8.9, 0.87], "O60": [10.06, 2.74, 2.33], "O61": [2.91, 8.62, 3.01], "O62": [0.69, 8.06, 1.88], "O63": [1.37, 8.16, 10.37], "O65": [1.77, 1.95, 6.13], "O66": [6.66, 4.09, 6.91], "O68": [5.04, 9.15, 7.54], "O71": [4.06, 1.17, 4.92], "O72": [0.24, 4.97, 3.63], "Ti75": [2.72, 5.76, 6.29], "Ti76": [0.9, 4.0, 2.2], "Ti77": [2.34, 1.48, 4.33], "Ti78": [2.89, 1.94, 11.22], "Ti80": [6.43, 4.84, 0.01], "Ti81": [4.64, 0.01, 6.14], "Ti82": [7.0, 7.56, 2.97], "Ti84": [4.92, 7.35, 7.82], "Ti87": [9.72, 5.41, 10.33], "Ti89": [4.16, 10.11, 9.19], "Ti90": [2.43, 2.02, 7.86], "Ti91": [1.4, 8.54, 5.86], "Ti92": [3.61, 4.22, 9.58], "Ti95": [7.89, 9.98, 1.37], "Ti96": [1.3, 9.64, 2.84], "Ti97": [10.64, 8.67, 0.19], "Ti100": [4.4, 9.92, 2.29], "Ti102": [2.13, 6.96, 9.25], "Ti104": [3.85, 7.65, 4.36], "Ti105": [5.89, 2.94, 8.02], "Ti106": [3.66, 4.37, 3.49], "Ti107": [5.49, 7.93, 10.9], "Eu108": [2.8, 6.91, 1.3]}}]}